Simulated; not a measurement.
{"formula": "Li3Dy2ErSe6", "space_group": "C2/m", "property": "band gap", "method": {"name": "HSE06, without phonons or spin–orbit coupling", "program": "our DFT code", "known_error": "In our tests on six semiconductors with 4f electrons in the core, HSE06's gap was narrower than the measured one, mostly an edge of absorption, by 0.35 eV on average and by up to 0.6."}, "notes": ["HSE06's band edges were sought on its k-mesh, at points where the ground state's bands lie at or near their edges, and where its own levels pointed to a narrower gap. So a place that symmetry doesn't fix is usually taken from those bands, and is only rough.", "Real 4f levels can lie within the gap, and absorb light below it.", "Coordinates of k are in the reciprocal axes of the conventional cell.", "The remaining notes are on the crystal's structure and ground state.", "Dy and Er are calculated as trivalent, with their 4f electrons held in the core, so those moments and levels are left out. Their PAW files are pslibrary's, regenerated with an added f projector that was set by agreement with VASP."], "values": {"band_gap_eV": 2.37, "gap_type": "indirect", "valence_top_at": "near k = (0.12, 0.15, −0.03)", "conduction_bottom_at": "zone-boundary point k = (0, 1, 0)", "least_direct_gap_eV": 2.97, "least_direct_gap_at": "near k = (0.01, 0.75, 0)"}, "structure": {"cell": {"a": 7.001, "b": 12.125, "c": 6.891, "beta": 109.79}, "sites": [["Li", "2a", 0, 0, 0], ["Li", "4g", 0, 0.3342, 0], ["Dy", "4h", 0, 0.1668, 0.5], ["Er", "2d", 0, 0.5, 0.5], ["Se", "4i", 0.2523, 0, 0.7504], ["Se", "8j", 0.2492, 0.3344, 0.7508]], "relaxed_in": "r²SCAN", "starting_structure": "a calculated one from the Alexandria database"}, "ground_state": {"method": "r²SCAN", "program": "our DFT code", "energy_above_hull_meV_per_atom": 0, "band_gap_eV": 1.98, "magnetic_order_without_4f_moments": "none"}, "run_times": {"this_property": ["Our DFT code, HSE06 single point with band energies (12 atoms, 36 k-points, bands at 3 k-points): 1.8 min on 16 vCPUs (Intel Xeon)."]}}